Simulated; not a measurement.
{"formula": "CuBSe2", "space_group": "Pna2_1", "property": "orbital make-up of the electronic states", "method": {"name": "r²SCAN, with Löwdin's projections of the states", "program": "our DFT code", "known_error": "In our tests on 61 crystals, our DFT code and VASP agreed within 0.05 eV on a centre and 1 point on a share nine times in ten, but another choice of orbitals often changes a share by 10 to 60% of itself, and typically moves a centre by 0.1 eV, or by 0.3 for an early metal's d and 0.7 for a metal's p."}, "notes": ["Our DFT code projects the states on free atoms' orbitals, made orthogonal by Löwdin's method, and our own script averages over energy, so counts and shares are approximate.", "A shell's centre is the mean energy of the middle 80% of its filled states, over all its element's atoms, and its marks are the means around their 10% and 90% points. Its count includes its share of the bonds, so a formally empty shell has one too.", "Energies are from the valence-band top, and states are counted down to −12 eV, or −17 for B 2p and Se 4p. A shell may have gaps between its marks, so its centre is a mean and needn't be a level. Weight in a distant band can pull a mark far out, and the centre too.", "The shares of the highest filled and the lowest empty state are means over any states that are degenerate with them. Those within 0.3 eV can differ, since a flatter band nearby can outweigh that state.", "These states are calculated without spin–orbit coupling, which would split Se 4p.", "The remaining notes are on the crystal's structure and ground state.", "r²SCAN puts Cu's and Ag's filled d levels too high, so such a compound's gap is typically 0.6 to 1.1 eV too narrow, and can close."], "caution": "Some of these results are doubtful; see the notes after them.", "values": {"filled_shells": {"Cu 3d": {"electrons_per_atom": 9.8, "centre_eV": -2.14, "lower_mark_eV": -3.8, "upper_mark_eV": -1.0}, "B 2p": {"electrons_per_atom": 2.3, "centre_eV": null, "lower_mark_eV": null, "upper_mark_eV": -2.5}, "Se 4p": {"electrons_per_atom": 4.3, "centre_eV": -4.48, "lower_mark_eV": -7.8, "upper_mark_eV": -1.1}}, "shares_within_0.3_eV_of_the_valence_band_top_percent": {"Se 4p": 53, "Cu 3d": 39, "B 2p": 3, "the rest": 4}, "shares_within_0.3_eV_of_the_conduction_band_bottom_percent": {"Se 4p": 24, "B 2p": 23, "Cu 3d": 4, "the rest": 49}, "shares_of_the_highest_filled_state_percent": {"Se 4p": 58, "Cu 3d": 36, "B 2p": 2, "the rest": 3}, "shares_of_the_lowest_empty_state_percent": {"B 2p": 24, "Se 4p": 18, "Cu 3d": 4, "the rest": 55}}, "structure": {"cell": {"a": 6.137, "b": 7.381, "c": 5.986}, "sites": [["Cu", "4a", 0.0876, 0.1257, 0], ["B", "4a", 0.0647, 0.6266, 0.0084], ["Se", "4a", 0.0577, 0.6044, 0.6558], ["Se", "4a", 0.1072, 0.144, 0.607]], "relaxed_in": "r²SCAN", "starting_structure": "a calculated one from the Alexandria database"}, "ground_state": {"method": "r²SCAN", "program": "our DFT code", "energy_above_hull_meV_per_atom": 44, "magnetic_order": "none"}, "notes_on_the_results": {"notes": ["Part of B 2p lies far down, among the s bands, which pull its lower mark down to −14.6 eV, and can pull its centre too, which comes out at −6.85 eV, so neither is given as a value.", "The rest of the states lies in shells that aren't named, such as most elements' outer s, or in no orbital, as between the atoms. At the conduction-band bottom it is so large that the named shells are a poor description. Most metals' empty p shells aren't projected on, so their neighbours' counts and shares take in part of that weight."]}, "run_times": {"this_property": ["Our DFT code, r²SCAN single point with density of states (16 atoms, 80 k-points, 720-point k-mesh for the density of states): 59 s on 16 vCPUs (AMD EPYC)."]}}